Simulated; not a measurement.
{"formula": "C12H13CdCl2N5", "space_group": "P-1", "property": "spin–orbit splittings at the band edges", "method": {"name": "r²SCAN with spin–orbit coupling", "program": "dft", "known_error": "In our tests on 11 semiconductors with no atom heavier than tellurium, r²SCAN's split-off energies were typically 5% under the measured ones (in Carrier and Wei, arXiv:cond-mat/0403409), while its gaps are usually too narrow, and its spin splittings have had only one test against measurement (Sakano et al., arXiv:1205.3005)."}, "notes": ["The bands, and so the gap, were made self-consistent with spin–orbit coupling, with no atom moved.", "The crystal has an inversion, which with time reversal keeps every level twofold, so no band's spins are split.", "Coordinates of k are in the reciprocal axes of the conventional cell.", "The remaining notes are on the crystal's structure and ground state.", "The gap in r²SCAN+rVV10 is typically 20 to 30% too narrow, by our tests."], "values": {"r²SCAN_gap_without_the_coupling_eV": 3.19, "r²SCAN_gap_with_the_coupling_eV": 3.19, "valence_top_at": "zone-boundary point k = (0, 0.5, 0)", "conduction_bottom_at": "Γ", "valence_spin_splitting_meV": 0, "valence_spin_splitting_coefficient_α_eV_Å": 0, "conduction_spin_splitting_meV": 0, "conduction_spin_splitting_coefficient_α_eV_Å": 0}, "structure": {"cell": {"a": 7.454, "b": 9.585, "c": 10.071, "alpha": 76.3, "beta": 81.38, "gamma": 88.88}, "sites": [["Cd", "2i", 0.1302, 0.3998, 0.1512], ["C", "2i", 0.0004, 0.7291, 0.5179], ["C", "2i", 0.1576, 0.7978, 0.2717], ["C", "2i", 0.1879, 0.2364, 0.5105], ["C", "2i", 0.2347, 0.6555, 0.621], ["C", "2i", 0.2315, 0.076, 0.539], ["C", "2i", 0.2496, 0.8835, 0.9088], ["C", "2i", 0.2589, 0.0345, 0.884], ["C", "2i", 0.2987, 0.6969, 0.4838], ["C", "2i", 0.4022, 0.8026, 0.8897], ["C", "2i", 0.4266, 0.9705, 0.1848], ["C", "2i", 0.4335, 0.1212, 0.1574], ["C", "2i", 0.4197, 0.1116, 0.8366], ["N", "2i", 0.0497, 0.6755, 0.6411], ["N", "2i", 0.1483, 0.0573, 0.2183], ["N", "2i", 0.1501, 0.7437, 0.4193], ["N", "2i", 0.246, 0.9375, 0.2231], ["N", "2i", 0.2586, 0.1672, 0.1792], ["H", "2i", 0.0206, 0.8071, 0.2466], ["H", "2i", 0.1192, 0.8294, 0.9461], ["H", "2i", 0.1464, 0.0139, 0.6306], ["H", "2i", 0.1362, 0.0926, 0.9063], ["H", "2i", 0.2116, 0.2796, 0.5981], ["H", "2i", 0.2111, 0.0322, 0.4519], ["H", "2i", 0.2338, 0.7233, 0.2186], ["H", "2i", 0.2796, 0.2963, 0.421], ["H", "2i", 0.3078, 0.6097, 0.7052], ["H", "2i", 0.3729, 0.0607, 0.5551], ["H", "2i", 0.4319, 0.6939, 0.4259], ["H", "2i", 0.3978, 0.6864, 0.9127], ["H", "2i", 0.4257, 0.2273, 0.8223], ["Cl", "2i", 0.0971, 0.384, 0.905], ["Cl", "2i", 0.4025, 0.5146, 0.1933]], "relaxed_in": "r²SCAN+rVV10", "starting_structure": "a measured one from the Crystallography Open Database"}, "ground_state": {"method": "r²SCAN+rVV10", "program": "dft", "energy_above_hull_meV_per_atom": 217, "magnetic_order": "none"}, "notes_on_the_results": {"notes": ["Without the coupling, neither edge is a threefold level that lies clear of the other bands, so no split-off energy is given."]}, "run_times": {"this_property": ["r²SCAN single point, 2 runs (66 atoms): 11 s (18 k-points) and 20 s (60 k-points) on 16 vCPUs (AMD EPYC).", "r²SCAN single point with band energies, 2 runs (66 atoms, 18 k-points): 23 s (bands at 31 k-points) and 47 s (bands at 95 k-points) on 16 vCPUs (AMD EPYC).", "r²SCAN+SOC single point with band energies (66 atoms, 18 k-points, with a search for the band edges over many further k-points): 37 s on 16 vCPUs (AMD EPYC).", "Together these used 37 vCPU-minutes."]}}